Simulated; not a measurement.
{"formula": "Pd7ZnSb2", "space_group": "I4/mmm", "property": "orbital make-up of the electronic states", "method": {"name": "r²SCAN, with Löwdin's projections of the states", "program": "our DFT code", "known_error": "In our tests on 61 crystals, our DFT code and VASP agreed within 0.05 eV on a centre and 1 point on a share nine times in ten, but another choice of orbitals often changes a share by 10 to 60% of itself, and typically moves a centre by 0.1 eV, or by 0.3 for an early metal's d and 0.7 for a metal's p."}, "notes": ["Our DFT code projects the states on free atoms' orbitals, made orthogonal by Löwdin's method, and our own script averages over energy, so counts and shares are approximate.", "A shell's centre is the mean energy of the middle 80% of its filled states, over all its element's atoms, and its marks are the means around their 10% and 90% points. Its count includes its share of the bonds, so a formally empty shell has one too.", "In our tests against measurement (in arXiv:1505.05245 and arXiv:2007.11150), r²SCAN put the d states of Zn and Cd 1.6 to 3.2 eV too high.", "Energies are from the Fermi level, and states are counted down to −12 eV, or −17 for Zn 3d, Sb 5s and Sb 5p. A shell may have gaps between its marks, so its centre is a mean and needn't be a level. Weight in a distant band can pull a mark far out, and the centre too.", "Densities of states are of both spins, and are converged to about 5%, except beside narrow peaks and in dips. Those at the Fermi level are averaged over about 0.1 eV, so beside a steep edge they take in its tail.", "The rest of the states lies in shells that aren't named, such as most elements' outer s, or in no orbital, as between the atoms. Most metals' empty p shells aren't projected on, so their neighbours' counts and shares take in part of that weight.", "These states are calculated without spin–orbit coupling, which would split Sb 5p."], "structure": {"cell": {"a": 4.008, "c": 21.566}, "sites": [["Pd", "2a", 0, 0, 0], ["Pd", "4d", 0, 0.5, 0.25], ["Pd", "8g", 0, 0.5, 0.0865], ["Zn", "2b", 0, 0, 0.5], ["Sb", "4e", 0, 0, 0.1662]], "relaxed_in": "r²SCAN", "starting_structure": "a guess, made by putting other elements into a known structure and scaling its cell"}, "values": {"filled_shells": {"Pd 4d": {"electrons_per_atom": 9.4, "centre_eV": -2.92, "lower_mark_eV": -4.9, "upper_mark_eV": -1.2}, "Zn 3d": {"electrons_per_atom": 10.0, "centre_eV": -6.89, "lower_mark_eV": -7.0, "upper_mark_eV": -6.4}, "Sb 5s": {"electrons_per_atom": 1.6, "centre_eV": -10.16, "lower_mark_eV": -11.2, "upper_mark_eV": -3.3}, "Sb 5p": {"electrons_per_atom": 3.2, "centre_eV": -4.16, "lower_mark_eV": -5.9, "upper_mark_eV": -0.7}}, "states_at_the_fermi_level_per_eV_per_atom": 0.34, "mean_states_per_eV_per_atom_in_ranges_from_the_fermi_level": {"−1.5 to 0 eV": 0.8, "−0.3 to 0 eV": 0.42, "0 to 0.3 eV": 0.31, "0 to 1.5 eV": 0.34}, "shares_at_the_fermi_level_percent": {"Pd 4d": 45, "Sb 5p": 30, "Sb 5s": 3, "the rest": 22}, "states_at_the_fermi_level_per_eV_per_atom_of_its_element": {"Pd 4d": 0.22, "Zn 3d": 0.013, "Sb 5s": 0.051, "Sb 5p": 0.5}}, "ground_state": {"method": "r²SCAN", "program": "our DFT code", "energy_above_hull_meV_per_atom": 70, "magnetic_order": "none"}, "notes_on_the_results": {"notes": ["Within 1.5 eV of the Fermi level the density of states, per eV and atom and averaged over about 0.1 eV, is highest (1.55) at −1.35 eV. Within 1.5 eV of the Fermi level it is lowest (0.24) at +1.05 eV."]}, "run_times": {"this_property": ["Our DFT code, r²SCAN single point with density of states (10 atoms, 9×9×9 k-mesh, 17×17×17 k-mesh for the density of states): 27 s on 16 vCPUs (AMD EPYC)."]}}